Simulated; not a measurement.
{"formula": "Cs3Pb2F7", "space_group": "I4/mmm", "property": "effective masses", "method": {"name": "r²SCAN without spin–orbit coupling or phonons, as the bare bands' conductivity masses, averaged over each edge's carriers at 300 K", "program": "The DFT code and BoltzTraP2 26.3.1", "known_error": "Without spin–orbit coupling, masses in compounds of Tl, Pb, Bi, Po or At can be far off, and in our tests on two lead chalcogenides were about four times the measured ones or more."}, "notes": ["A carrier's mass is the harmonic mean over directions.", "The distance to the next band is the least at one k-point, among the states within 0.1 eV of the edge.", "Spin–orbit coupling on its heavy atoms can change the masses markedly.", "Values are capped at 50 mₑ. A heavier mass is only rough, and the interpolation's noise can make it far too light.", "Coordinates of k are in the reciprocal axes of the conventional cell.", "The remaining notes are on the crystal's structure and ground state.", "Without spin–orbit coupling, the gap in r²SCAN of a halide of Tl or Pb is typically about 10% too narrow.", "With spin–orbit coupling a gap in r²SCAN is usually too narrow, so it needn't be nearer the real one than the gap without."], "structure": {"cell": {"a": 4.831, "c": 24.507}, "sites": [["Cs", "2a", 0, 0, 0], ["Cs", "4e", 0, 0, 0.186], ["Pb", "4e", 0, 0, 0.4004], ["F", "2b", 0, 0, 0.5], ["F", "4e", 0, 0, 0.3025], ["F", "8g", 0, 0.5, 0.0978]], "relaxed_in": "r²SCAN", "starting_structure": "a calculated one from the Alexandria database"}, "values": {"electron_mass_mₑ": 0.6, "electron_masses_by_direction_mₑ": {"in the ab plane": 0.47, "along c": 1.4}, "electron_density_of_states_mass_mₑ": 0.95, "effective_density_of_conduction_states_at_300_K_per_cm3": 2.3e+19, "conduction_bottom_at": "zone-boundary point k = (0.5, 0.5, 0)", "distance_to_the_next_conduction_band_eV": 0.0, "hole_mass_mₑ": 0.62, "hole_masses_by_direction_mₑ": {"in the ab plane": 0.41, "along c": "over 50"}, "hole_density_of_states_mass_mₑ": 1.3, "effective_density_of_valence_states_at_300_K_per_cm3": 3.5e+19, "valence_top_at": "zone-boundary point k = (0.5, 0.5, 0)", "distance_to_the_next_valence_band_eV": 0.48}, "ground_state": {"method": "r²SCAN", "program": "dft", "energy_above_hull_meV_per_atom": 11, "magnetic_order": "none"}, "notes_on_the_results": {"notes": ["Holes, whose edge lies at the zone-boundary point k = (0.5, 0.5, 0): 0.41 mₑ in the ab plane and 5000 along c, with a harmonic mean of 0.62. Their density-of-states mass, with all bands and valleys, is 1.26 mₑ. At the edge's own wavevector, the next band lies 0.48 eV lower. Among the states within 0.1 eV of the edge, that vertical distance is no smaller."]}, "run_times": {"this_property": ["r²SCAN single point with band energies, 3 runs (12 atoms, 49 k-points): from 8 s (bands at 1 k-point) to 16 s (bands at 56 k-points) on 4 vCPUs (Intel Xeon), summing to 37 s.", "r²SCAN single point with band energies, 4 runs (12 atoms, 49 k-points): from 7 s (bands at 106 k-points) to 14 s (bands at 117 k-points) on 16 vCPUs, summing to 41 s.", "BoltzTraP2, band interpolation and Boltzmann transport (12 atoms, 6 bands, 285 irreducible k-points): 9 s on 4 vCPUs (AMD EPYC).", "Together these used 14 vCPU-minutes."]}}